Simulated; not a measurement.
{"formula": "Pd2PtIn", "space_group": "Pmmn", "property": "plasma frequency and Fermi velocity", "method": {"name": "r²SCAN", "program": "The DFT code and BoltzTraP2 26.3.1", "known_error": "In our tests on 28 metals, its plasma frequencies missed the measured ones by 13% in the median and were mostly too high, most of all in the magnets Fe and FeSn, at 1.7 and 2.6 times the measured."}, "notes": ["BoltzTraP2 interpolated the bands from 280 irreducible k-points. The sums over the Fermi surface are at 300 K, without spin–orbit coupling. The plasma frequency is Drude's, unscreened. All electrons are taken to have one mean free path λ, which isn't calculated. Correlations that make electrons heavier are left out."], "caution": "The crystal's structure or ground state is in some doubt; see the notes after the results.", "structure": {"origin_choice": 2, "cell": {"a": 4.625, "b": 5.793, "c": 4.807}, "sites": [["Pd", "4e", 0.25, 0.5017, 0.175], ["Pt", "2a", 0.25, 0.25, 0.6841], ["In", "2b", 0.25, 0.75, 0.6734]], "relaxed_in": "r²SCAN", "starting_structure": "a calculated one from the Alexandria database"}, "values": {"plasma_frequency_eV": 4.85, "rms_fermi_velocity_1e5_m_per_s": 6.14, "resistivity_times_mean_free_path_1e-16_ohm_m2": 13.6, "lowest_plasma_frequency_eV": 4.56, "highest_plasma_frequency_eV": 5.29, "resistivity_times_mean_free_path_along_best_axis_1e-16_ohm_m2": 12.3, "resistivity_times_mean_free_path_along_worst_axis_1e-16_ohm_m2": 14.7}, "ground_state": {"method": "r²SCAN", "program": "dft", "energy_above_hull_meV_per_atom": 28, "magnetic_order": "none"}, "notes_on_the_results": {"notes": ["The plasma frequency is 5.29 eV along a, 4.66 along b and 4.56 along c, with a root mean square of 4.85. On their own k-mesh, these sums have 0.38 states per eV and atom at the Fermi level.", "The resistivity times λ is 12.3 × 10⁻¹⁶ Ω m² along a, 14.0 along c and 14.7 along b, with a harmonic mean of 13.6.", "The remaining notes are on the crystal's structure and ground state.", "Another structure of this formula, one from Alexandria in space group P4/mmm, lies 13 meV per atom below the crystal."]}, "run_times": {"this_property": ["r²SCAN single point with band energies (8 atoms, 360 k-points, bands at 112 k-points): 27 s on 4 vCPUs (AMD EPYC).", "r²SCAN single point with band energies, 2 runs (8 atoms, 360 k-points): 9 s (bands at 280 k-points) and 17 s (bands at 320 k-points) on 16 vCPUs (AMD EPYC).", "BoltzTraP2, band interpolation and Boltzmann transport, 2 runs (8 atoms, 8 bands): 13 s (112 irreducible k-points) and 15 s (280 irreducible k-points) on 4 vCPUs (Intel Xeon).", "Together these used 11 vCPU-minutes."]}}